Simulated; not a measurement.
{"formula": "Cs2TiTeSe2", "space_group": "Cmcm", "property": "electric field gradients and quadrupole couplings", "method": {"name": "r²SCAN+rVV10", "program": "dft", "known_error": "In our tests on 74 crystals, 83 quadrupole couplings of various elements lay typically 10% from the measured ones, and within 25% four times in five, though small ones can be far off."}, "notes": ["The gradients are for atoms at rest. Vzz is the tensor's principal value of largest size. A coupling is the size of eQVzz/h, for the isotope's tabulated quadrupole moment Q (Stone, IAEA, INDC(NDS)-0833, 2021).", "Spin–orbit coupling is left out, which can move the gradients at and beside Te. In our tests it moved some heavy elements' by next to nothing, and Bi's in Bi₂Se₃ by over half.", "The remaining notes are on the crystal's structure and ground state.", "Without spin–orbit coupling, a narrow gap in r²SCAN+rVV10 of a compound of Sb, Te, Hg or Tl can be too wide as well as too narrow."], "caution": "Some of these results are doubtful; see the notes after them.", "values": {"sites": {"Cs": {"Vzz_1e21_V_per_m2": 5.85, "asymmetry": 0.79, "isotope": "133Cs", "quadrupole_coupling_size_MHz": 0.485, "highest_NQR_line_MHz": 0.097}, "Ti": {"Vzz_1e21_V_per_m2": 2.54, "asymmetry": 0.57, "Vzz_axis": "along b (towards a neighbouring Te)", "isotope": "49Ti", "quadrupole_coupling_size_MHz": 15.2, "highest_NQR_line_MHz": 3.14}, "Te": {"Vzz_1e21_V_per_m2": 4.34, "asymmetry": 0.34}, "Se": {"Vzz_1e21_V_per_m2": 4.34, "asymmetry": 0.94}}}, "structure": {"cell": {"a": 12.698, "b": 9.896, "c": 6.872}, "sites": [["Cs", "8g", 0.1602, 0.1774, 0.25], ["Ti", "4c", 0, 0.5709, 0.25], ["Te", "4c", 0, 0.8336, 0.25], ["Se", "8e", 0.3661, 0, 0]], "relaxed_in": "r²SCAN+rVV10", "starting_structure": "a guess, made by putting other elements into another crystal's structure, and relaxing or resizing it with learned potentials"}, "ground_state": {"method": "r²SCAN+rVV10", "program": "dft", "energy_above_hull_meV_per_atom": 0, "magnetic_order": "none"}, "notes_on_the_results": {"notes": ["Where the asymmetry is near 1, Vzz's sign and axis say little."]}, "run_times": {"this_property": ["r²SCAN+rVV10 single point with electric field gradients (12 atoms, 90 k-points): 74 s on 4 vCPUs (Intel Xeon)."]}}